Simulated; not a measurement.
{"formula": "CaTeF6", "space_group": "Fm-3m", "property": "refractive index and optical absorption", "method": {"name": "r²SCAN by independent particles, moved to HSE06's gap, without excitons, local fields, phonons or spin–orbit coupling", "program": "dft", "known_error": "In our tests on 54 crystals with direct gaps over 1.2 eV, it missed the refractive index measured below the gap by 3% on average, while Abbe numbers were about a quarter too high, and absorption near the edge was often only half the measured."}, "notes": ["The onsets rest on HSE06's gap, which is too narrow in such halides, and leave out excitons, which lower a real edge and so take back part of that error. In our tests on five, that gap lay from 1.5 eV under the measured edge of absorption to 0.3 above it.", "The remaining notes are on the crystal's structure and ground state.", "The gap of a halide in r²SCAN is typically 25 to 35% too narrow, by our tests.", "With spin–orbit coupling a gap in r²SCAN is usually too narrow, so it needn't be nearer the real one than the gap without."], "caution": "Some of these results are doubtful; see the notes after them.", "structure": {"cell": {"a": 8.66}, "sites": [["Ca", "4a", 0, 0, 0], ["Te", "4b", 0.5, 0.5, 0.5], ["F", "24e", 0.2602, 0, 0]], "relaxed_in": "r²SCAN", "starting_structure": "a calculated one, made by putting other elements into a structure from the Materials Project or the Crystallography Open Database and relaxing it with the learned potential PET-OMat"}, "values": {"refractive_index_at_long_wavelengths": 1.51, "electronic_permittivity": 2.27, "refractive_index_at_589_nm": 1.53, "abbe_number": 30, "onset_of_direct_absorption_at_1_per_μm_eV": 5.75, "onset_above_band_gap_eV": 0.0, "onset_of_direct_absorption_at_10_per_μm_eV": 5.85, "direct_absorption_at_589_nm_per_μm": 0, "efficiency_of_an_ideal_solar_cell_0.5_μm_thick_by_direct_absorption_percent": 0.0}, "ground_state": {"method": "r²SCAN", "program": "dft", "energy_above_hull_meV_per_atom": 105, "magnetic_order": "none"}, "notes_on_the_results": {"notes": ["Every transition is moved up by 0.88 eV, which makes the least direct gap 5.75 eV, as in HSE06. That is also its band gap.", "The transition across r²SCAN's least direct gap, at L, is allowed: its Kane energy 2|p|²/m is 1.72 eV, as a mean over polarisations.", "Up to 13 eV, the mean ε₂, smoothed, has 5 peaks, of which the lowest in energy and the most prominent are 6.5 at 6.3 eV, 2.3 at 9.0 eV, 4.8 at 10.3 eV and 1.3 at 12.0 eV.", "Spin–orbit coupling, which is left out, narrows the least direct gap by 0.34 eV, and may move the onsets by as much."]}, "run_times": {"this_property": ["HSE06 single point with band energies (8 atoms, 3×3×3 k-mesh, bands at 3 k-points): 8 s on 16 vCPUs (AMD EPYC).", "r²SCAN single point with independent-particle optics, 2 runs (8 atoms, 5×5×5 k-mesh): 6 s (1 k-point for the optics, 24 empty bands) and 45 s (37 empty bands) on 4 vCPUs (AMD EPYC).", "Together these used 5.5 vCPU-minutes."]}}